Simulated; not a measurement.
{"property": "capture of carriers at a defect's level", "host": "α-quartz SiO₂", "formula": "SiO2", "space_group": "P3_221", "defect": "F on a site of O next to Ge on a site of Si", "symbol": "F_O–Ge_Si", "level": "(+1/0)", "method": "Every value is calculated by DFT, and not measured, in our plane-wave PAW DFT code. Each is under its method's name: the screened hybrid HSE06; DD-r²SCAN, which is r²SCAN with a share of 1/ε∞ = 0.417 of unscreened exact exchange; the middle-range hybrid HISS; or plain r²SCAN, whose gap is too narrow. The cell has 144 sites, on r²SCAN's lattice, with one mean-value k-point and smooth cutoffs centred on 510 eV (HSE06 and HISS) and 570 eV (DD-r²SCAN and r²SCAN). Each charge's start came from a search of many sites, shapes and spins in r²SCAN and HSE06, on an earlier build. HSE06 relaxed those starts. To find two states that a downhill path joins, one charge's structure is then given the other charge and relaxed. Each method relaxed both states at those spins, and followed each along the line through the minima, with closed shells kept unpolarised. Lower electronic states were searched for at both minima's structures, and not at the other points. The points take a looser SCF tolerance than the default, which moved a test's energy by under 0.2 meV. Where the carrier leaves its orbital on the defect, the difference of the two curves is extended as a straight line. Levels have Kumagai and Oba's correction (Phys. Rev. B 89, 195205), and count from that method's own band edges. The ions beyond the cell are added, as a second vibration that a point charge displaces, to the relaxation energies, Huang–Rhys factors, light, barriers and cross-sections. Cross-sections follow Alkauskas, Yan and Van de Walle (Phys. Rev. B 90, 075202), on each method's anharmonic curves. All take HSE06's electron–phonon coupling with the bands within 26 meV of the edge, uncorrected for the cell's charge, and a point charge's Sommerfeld factor at HSE06's harmonic mean mass. That analysis is by our own code. There is no spin–orbit coupling, dispersion term, vibrational entropy or narrowing of the gap by vibrations.", "lab_check": {"result": "This kind missed most of the marks that were set before it was compared with measurements. Only its levels passed. The figures are HSE06's, mostly for Si, Ge and GaN, and no gate oxide or silicon nitride was checked.", "levels": "Passed in HSE06 and DD-r²SCAN, and missed in the other two. 55 of 57 were found, and missed by 0.13 eV on average (10% of the gap), and by up to 0.67. DD-r²SCAN's missed by 0.13, HISS's by 0.18 and r²SCAN's by 0.28. Differences within a host missed by 0.14 eV, which is 90% of their mean size, though those over 0.2 eV had the right sign in 93% of pairs. The only three in oxides (Ga₂O₃ and ZnO) were all about 0.4 eV too shallow (34 to 71% of their depth). HSE06's gaps of GaN and AlN are 8% too narrow, and the other hybrids' 5 to 16% too wide. Oxides' gaps may be further off.", "relaxation_energies": "Missed. 20 were too large by 0.17 eV on average (53% of the measured mean), as an offset and not a factor, and the other hybrids' were larger still. In GaN about 0.07 eV of that comes from how the measured ones are defined. Changes within a host were good to 28%, and those over 0.1 eV had the right sign in 96% of pairs. Ten phonon energies were 37% too low, largely as they leave out the ions beyond the cell.", "light": "Missed. All 16 energies were too low, by 0.45 eV on average (17%; DD-r²SCAN's missed by 12% and HISS's by 11%) and by up to 1.3 in ZnO, though changes over 0.2 eV within a host all had the right sign. Ten widths in GaN were within 11% on average, but their order was unreliable.", "cross_sections": "Missed badly. 30 of 44 got a value. The 16 that release under three times their relaxation energy were off by a median factor of 10, and by up to 10⁵. The other 14 were off by a median factor of about 6,000, and by up to 10¹⁰ or more, nearly all too low, as were all 7 at attractive centres.", "barriers": "Missed. The cross-sections' own had a value for only 11, which missed by 0.02 eV on average, or as much as their size. Of the 16 classical barriers on the curves, 8 were under 0.1 eV, and the rest were 0.12 to 2.3 eV. So a high barrier or a small cross-section here doesn't show that the real capture is slow."}, "known_error": "A random sample, of 69 levels of 25 defects, was repeated in HSE06 in a cell about twice as large, at one k-point. In gaps over 2 eV the levels moved by 0.3% of the gap on average, the relaxation energies by 1.5% of their mean and the barriers by 5% of theirs. In narrower gaps those were 1.3%, 7% and 27%, the last mostly in a few cases. Cross-sections typically moved under twofold, but at worst by over 10⁵ (in Ge). By the later, fuller set of those repeats, about one in nine distances between the minima, and one in seven Huang–Rhys factors, moved by 10% or more. Searching 26 crossings in all coordinates changed their barriers by about 20% of their mean, and lowered 5 by over 0.1 eV. In a small cell, VASP's HSE06 repeated 172 sums of the two relaxation energies to 0.3% of their mean in the wider gaps, and to 0.5% in the narrower. In one more it ended in another electronic state, and was 55% higher. A barrier that rests on an extended curve is rough. Searching 61 defects again, with three times the random moves, found a lower state at 7 of their 183 stable charges (4%).", "definitions": "Q is the mass-weighted distance along the straight line from the higher charge's minimum (x = 0) to the lower's (x = 1). A charge's relaxation energy is its energy at the other's structure above its own minimum. Its phonon energy is from the cell's curvature along Q about that minimum, and its Huang–Rhys factor counts the phonons in its relaxation. A barrier on the curves is the least classical energy at which the two states meet, with the carrier at its band's edge. Tunnelling or a crossing off the line can make a real activation energy far lower, and a repulsive centre's field adds to it. Marcus's is (released − λ)²/4λ, for the mean relaxation energy λ, where the two are within twofold. A capture is inverted if it releases more than the final charge's relaxation energy. Light's energies are vertical ones, between the level and that band's edge. They're given where they lie in the gap and both charges keep the carrier on the defect, and don't show that it glows. A width is at half height, for a Gaussian. It takes one vibration along the line for all those in the cell, and so is narrower than they would give wherever soft and stiff ones both take part. A cross-section is for direct capture by many phonons alone, into one final structure, and is the coefficient over √(3kT/m), with the density-of-states mass. It leaves out capture through excited or hydrogen-like states, other vibrations, Auger capture and light, so a real one can be far larger. The carrier is taken to be in its band, though many oxides trap holes by themselves. A host's atom between the sites, with an empty site beside it, has sometimes just swung aside by about 1 Å, with its bonds whole. A small v is a vacancy.", "notes_with_values_in_HSE06_unless_they_name_another_method": ["Some of these results are doubtful; see the notes after them."], "band_gap_eV": {"HSE06": 7.82, "DD-r²SCAN": 10.58, "HISS": 8.97, "r²SCAN": 6.61}, "level_above_valence_band_eV": {"HSE06": 4.36, "DD-r²SCAN": 6.09, "HISS": 5.16, "r²SCAN": 3.37}, "distance_between_the_minima_u½Å": {"HSE06": 6.95, "DD-r²SCAN": 7.41, "HISS": 7.26, "r²SCAN": 6.95}, "longest_move_of_an_atom_Å": {"HSE06": 0.72, "DD-r²SCAN": 0.77, "HISS": 0.75, "r²SCAN": 0.73}, "part_of_each_relaxation_energy_from_ions_beyond_the_cell_eV": 0.33, "states": [{"charge": 1, "net_spin_μB": 0, "structure_in_HSE06": "One F lies on a 2-fold site of O, with 1 Si at 1.69 Å and 1 Ge at 1.95 Å. One Ge lies on a 4-fold site of Si, with 3 O at 1.68 to 1.69 Å and 1 F at 1.95 Å. Those two atoms are 1.95 Å apart.", "relaxation_energy_eV": {"HSE06": 2.7, "DD-r²SCAN": 3.08, "HISS": 2.99, "r²SCAN": 2.55}, "phonon_energy_meV": {"HSE06": 26, "DD-r²SCAN": 28, "HISS": 27, "r²SCAN": 25}, "Huang_Rhys_factor": {"HSE06": 94.0, "DD-r²SCAN": 100.0, "HISS": 100.0, "r²SCAN": 90.0}}, {"charge": 0, "net_spin_μB": 1, "structure_in_HSE06": "One F lies 0.78 Å from a 2-fold site of O, with 1 Si at 1.59 Å. One Ge lies on a 4-fold site of Si, with 3 O at 1.75 to 1.76 Å. Those two atoms are 2.49 Å apart.", "relaxation_energy_eV": {"HSE06": 2.6, "DD-r²SCAN": 3.13, "HISS": 2.99, "r²SCAN": 2.51}, "phonon_energy_meV": {"HSE06": 24, "DD-r²SCAN": 24, "HISS": 24, "r²SCAN": 24}, "Huang_Rhys_factor": {"HSE06": 98.0, "DD-r²SCAN": 120.0, "HISS": 110.0, "r²SCAN": 95.0}}], "electron_capture": {"reaction": "F_O–Ge_Si(+1) + e⁻ → F_O–Ge_Si(0)", "centre": "attractive", "energy_released_eV": {"HSE06": 3.46, "DD-r²SCAN": 4.49, "HISS": 3.82, "r²SCAN": 3.23}, "barrier_rests_on_an_extended_curve_in": "r²SCAN", "barrier_on_the_curves_eV": {"HSE06": "not found, as the level stops moving", "DD-r²SCAN": "not found, as the level stops moving", "HISS": "not found, as the level stops moving", "r²SCAN": "0.1 to 0.2, by where the extension begins"}, "Marcus's_barrier_eV": {"HSE06": 0.06, "DD-r²SCAN": 0.16, "HISS": 0.06, "r²SCAN": 0.05}, "emitted_light_eV": {"HSE06": 0.87, "DD-r²SCAN": 1.37, "HISS": 0.83, "r²SCAN": 0.72}, "its_width_at_0_K_eV": {"HSE06": 0.52, "DD-r²SCAN": 0.53, "HISS": 0.53, "r²SCAN": 0.51}, "absorbed_light_that_frees_the_carrier_eV": {"HSE06": 6.17, "DD-r²SCAN": 7.58, "HISS": 6.81, "r²SCAN": 5.79}, "no_cross_section": "The curves give none."}, "hole_capture": {"reaction": "F_O–Ge_Si(0) + h⁺ → F_O–Ge_Si(+1)", "centre": "neutral", "energy_released_eV": {"HSE06": 4.36, "DD-r²SCAN": 6.09, "HISS": 5.16, "r²SCAN": 3.37}, "Marcus's_barrier_eV": {"HSE06": 0.27, "DD-r²SCAN": 0.72, "HISS": 0.39, "r²SCAN": 0.07}, "emitted_light_eV": {"HSE06": 1.65, "DD-r²SCAN": 3.0, "HISS": 2.16, "r²SCAN": 0.82}, "its_width_at_0_K_eV": {"HSE06": 0.62, "DD-r²SCAN": 0.64, "HISS": 0.64, "r²SCAN": 0.6}, "absorbed_light_that_frees_the_carrier_eV": {"HSE06": 6.96, "DD-r²SCAN": 9.21, "HISS": 8.15, "r²SCAN": 5.89}, "direct_multiphonon_cross_section_at_300_K_cm²": {"HSE06": 1.4e-19, "DD-r²SCAN": "under 1e-24", "HISS": 4.7e-22, "r²SCAN": 2.4e-16}, "in_HSE06": {"coupling_eV_per_u½Å": 0.0057, "coupling_taken_at": "F_O–Ge_Si(+1)", "Sommerfeld_factor_at_300_K": 1.0, "coefficient_at_300_K_cm³_per_s": 8e-13, "cross_section_cm²": {"150 K": 4.3e-20, "450 K": 4.6e-19}, "its_activation_energy_near_300_K_eV": 0.06}}, "agreement_between_methods": {"the_level_lies": {"in the gap's upper half": "HSE06, DD-r²SCAN, HISS and r²SCAN"}, "the_electron's_capture_is": {"inverted": "HSE06, DD-r²SCAN, HISS and r²SCAN"}, "the_hole's_capture_is": {"inverted": "HSE06, DD-r²SCAN, HISS and r²SCAN"}, "range_of_λ_among_the_hybrids_as_percent_of_its_mean": 16}, "atoms_in_HSE06": {"orbital_that_takes_the_carrier": "By Löwdin's projections at x = 0.5 and one k-point, which can make like atoms differ, it has 56% on Ge1 (mostly s), 10% on O2 (mostly p), 10% on O1 (mostly p), 6% on F1 (mostly p) and 6% on O3 (mostly p), and 0% on the half of the atoms that is furthest from the defect.", "bonds_and_near_distances_that_change_most_Å_from_+1_to_0": ["F1–Ge1 1.947 → 2.488", "Si1–F1 1.692 → 1.592", "O1–Ge1 1.676 → 1.758", "O3–Ge1 1.688 → 1.760", "O2–Ge1 1.683 → 1.754", "O3–Si2 1.645 → 1.602"], "columns": "atom | place at x = 0, in Å from the defect's middle | move to x = 1, in Å | moments at x = 0 and 1, in μB | Bader charges likewise", "nearest_atoms": ["F1 | -0.61 0.32 -0.69 | -0.23 0.60 -0.32 | 0.00 0.08 | -0.84 -0.88", "Ge1 | 0.61 -0.32 0.69 | -0.07 -0.15 -0.17 | 0.00 0.53 | 2.63 2.00", "O1 | 2.00 -0.55 -0.23 | 0.23 0.00 0.24 | 0.00 0.11 | -1.45 -1.48", "O2 | -0.18 -1.74 1.08 | 0.36 -0.20 0.31 | 0.00 0.12 | -1.44 -1.48", "O3 | 0.46 0.98 1.76 | 0.03 -0.17 -0.04 | 0.00 0.06 | -1.44 -1.50", "Si1 | -2.14 0.04 -1.37 | -0.06 0.14 -0.05 | 0.00 0.02 | 3.35 3.36", "O4 | -2.50 1.45 -1.98 | -0.51 -0.07 -0.08 | 0.00 0.00 | -1.67 -1.68", "Si2 | 1.48 2.12 2.36 | -0.08 -0.12 -0.06 | 0.00 0.01 | 3.35 3.34"]}, "curves_in_HSE06": {"columns": "x | Q in u½Å | the cell's energy in eV above its own minimum, of F_O–Ge_Si(+1) | of F_O–Ge_Si(0). Brackets mark a point that the curve leaves out, as one charge's electrons are changing their state there or before it, and a dash one that wasn't obtained.", "points": ["-0.67 | -4.69 | 2.645 | –", "-0.52 | -3.63 | 1.437 | (3.681)", "-0.36 | -2.53 | 0.634 | 3.032", "-0.21 | -1.43 | 0.183 | 2.647", "0.00 | 0.00 | 0.000 | 2.267", "0.17 | 1.16 | 0.097 | 1.824", "0.33 | 2.32 | 0.354 | 1.276", "0.50 | 3.47 | 0.731 | 0.757", "0.67 | 4.63 | 1.201 | 0.348", "0.83 | 5.79 | 1.749 | 0.089", "1.00 | 6.95 | 2.373 | 0.000", "1.21 | 8.41 | 3.274 | 0.149", "1.42 | 9.87 | 4.325 | 0.609", "1.63 | 11.34 | 5.563 | 1.408", "1.85 | 12.86 | 7.063 | 2.607"]}, "host_crystal": {"primitive_cell_Å": ["4.9192 0.0000 0.0000", "-2.4596 4.2602 0.0000", "0.0000 0.0000 5.4160"], "supercell_matrix": [[-2, 1, 0], [-2, -3, 0], [2, 1, 2]], "nearest_image_Å": 13, "means_over_directions_in_r²SCAN": {"optical_permittivity": 2.4, "static_permittivity": 4.5, "mean_longitudinal_optical_phonon_meV": 124}, "masses_of_one_band_and_valley_in_HSE06": {"electron": {"density_of_states": 0.49, "harmonic_mean": 0.49}, "hole": {"density_of_states": 4.2, "harmonic_mean": 3.0}}}, "notes_on_the_results": {"notes_with_values_in_HSE06_unless_they_name_another_method": ["This F_O–Ge_Si(0) lies 0.22 eV above the lowest that was found at that charge, and so is metastable. The level between the two charges' lowest states is at 4.14 eV from the valence band's edge.", "In HSE06, DD-r²SCAN and HISS the level stops moving along the line before it reaches the conduction band. An excited state, which an extended curve may follow, or other motions could still take it there, so this doesn't show that electrons are captured slowly.", "In HSE06, DD-r²SCAN, HISS and r²SCAN an atom moves by over 0.6 Å, so one straight vibration describes the change only roughly.", "A level that involves a strongly relaxed state can depend on the cell. "]}, "run_times": ["HSE06 relaxation and search for lower electronic states in our DFT code, 4 runs (144 atoms): 17 to 35 s each on one H100.", "HSE06 in our DFT code: both charges' relaxations, the points of both curves, and the searches for lower electronic states (144 atoms): 202 s on one H100.", "HSE06 relaxation of the perfect supercell, and band edges in the primitive cell, in our DFT code (144 atoms): 15 s on one H200.", "HSE06 electron–phonon couplings with the band edges in our DFT code (144 atoms): 101 s on one H100.", "DD-r²SCAN in our DFT code: both charges' relaxations, the points of both curves, and the searches for lower electronic states (144 atoms): 261 s on one H100.", "DD-r²SCAN relaxation of the perfect supercell, and band edges in the primitive cell, in our DFT code (144 atoms): 16 s on one H200.", "HISS in our DFT code: both charges' relaxations, the points of both curves, and the searches for lower electronic states (144 atoms): 245 s on one H100.", "HISS relaxation of the perfect supercell, and band edges in the primitive cell, in our DFT code (144 atoms): 24 s on one H200.", "r²SCAN in our DFT code: both charges' relaxations, the points of both curves, and the searches for lower electronic states (144 atoms): 631 s on 32 vCPUs (AMD EPYC 9755).", "r²SCAN relaxation of the perfect supercell, and band edges in the primitive cell, in our DFT code (144 atoms): 10 s on 32 vCPUs (AMD EPYC)."]}